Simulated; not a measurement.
{"formula": "Ba2Mn2Bi2O", "space_group": "P6_3/mmc", "property": "shifts of the vibrations at Γ with pressure", "method": {"name": "harmonic modes at Γ, from force constants by displacements in r²SCAN+rVV10, in cells with 2% less and more volume, with the shape and atoms relaxed, in the same magnetic order", "program": "The DFT code, with our own scripts for the modes and their slopes", "known_error": "We haven't tested a magnet's slopes against measurement, but in 14 insulators without moments, half of 62 measured slopes, all under 10 cm⁻¹ per GPa, were met within 0.4."}, "notes": ["A Grüneisen parameter is −d ln ν/d ln V, and a slope is that times the frequency over the bulk modulus, both at zero pressure and 0 K.", "Under 50 cm⁻¹ neither a Grüneisen parameter nor a slope counts as a value, since a small error in the forces can change them much.", "In our tests, two codes' Grüneisen parameters differed by up to 0.15 for lines above 170 cm⁻¹, and mostly by up to 0.4 for those from 90 to 150, and none under 90 was compared. For a line near 90 cm⁻¹ that pressure softens fast, they were −5.9 and −4.4.", "Polar modes are taken at their transverse frequencies.", "The magnetic order lowers the symmetry, and so splits some lines. Their means are given.", "The vibrations are calculated without spin–orbit coupling, which can shift them with such heavy atoms.", "The remaining notes are on the crystal's structure and ground state.", "Without spin–orbit coupling, the gap in r²SCAN+rVV10 of a compound of Pb, Bi or Po can be far wider than the real one, as it is in PbTe and Bi₂Te₃.", "With spin–orbit coupling a gap in r²SCAN+rVV10 is usually too narrow, so it needn't be nearer the real one than the gap without.", "r²SCAN+rVV10 can choose the wrong magnetic order, or give one to a crystal that really has none."], "caution": "Some of these results are doubtful; see the notes after them.", "structure": {"cell": {"a": 4.787, "c": 19.991}, "sites": [["Ba", "2a", 0, 0, 0], ["Ba", "2b", 0, 0, 0.25], ["Mn", "4f", "1/3", "2/3", 0.1522], ["Bi", "4f", "1/3", "2/3", 0.6137], ["O", "2c", "1/3", "2/3", 0.25]], "relaxed_in": "r²SCAN+rVV10", "starting_structure": "a measured one from the Crystallography Open Database"}, "values": {"highest_mode_slope_cm-1_per_GPa": 5.8, "highest_mode_gruneisen_parameter": 0.41, "least_gruneisen_parameter_of_modes_from_50_cm-1": 0.41, "modes": [{"frequency_cm-1": 33, "symmetry": "E2g", "allowed_in": "Raman", "gruneisen_parameter": null, "slope_cm-1_per_GPa": null, "kinetic_energy_and_motion": "Bi 52%, Ba 28%, Mn 17%"}, {"frequency_cm-1": 39, "symmetry": "E2u", "allowed_in": "neither Raman nor infrared", "gruneisen_parameter": null, "slope_cm-1_per_GPa": null, "kinetic_energy_and_motion": "Bi 56%, Ba 36%"}, {"frequency_cm-1": 45, "symmetry": "B1g", "allowed_in": "neither Raman nor infrared", "gruneisen_parameter": null, "slope_cm-1_per_GPa": null, "kinetic_energy_and_motion": "Bi 57%, Ba 25%, Mn 16%"}, {"frequency_cm-1": 52, "symmetry": "B2u", "allowed_in": "neither Raman nor infrared", "gruneisen_parameter": 0.8, "slope_cm-1_per_GPa": 0.9, "kinetic_energy_and_motion": "Bi 76%, Ba 23%"}, {"frequency_cm-1": 59, "symmetry": "E1g", "allowed_in": "Raman", "gruneisen_parameter": 1.3, "slope_cm-1_per_GPa": 1.8, "kinetic_energy_and_motion": "Bi 86%"}, {"frequency_cm-1": 70, "symmetry": "E1u", "allowed_in": "infrared", "gruneisen_parameter": 2.3, "slope_cm-1_per_GPa": 3.6, "kinetic_energy_and_motion": "Ba 95%"}, {"frequency_cm-1": 71, "symmetry": "A1g", "allowed_in": "Raman", "gruneisen_parameter": 0.9, "slope_cm-1_per_GPa": 1.5, "kinetic_energy_and_motion": "Bi 99%"}, {"frequency_cm-1": 79, "symmetry": "E2u", "allowed_in": "neither Raman nor infrared", "gruneisen_parameter": 2.2, "slope_cm-1_per_GPa": 3.9, "kinetic_energy_and_motion": "Ba 63%, Bi 30%"}, {"frequency_cm-1": 88, "symmetry": "E2g", "allowed_in": "Raman", "gruneisen_parameter": 1.5, "slope_cm-1_per_GPa": 3.0, "kinetic_energy_and_motion": "Ba 64%, Bi 35%"}, {"frequency_cm-1": 91, "symmetry": "A2u", "allowed_in": "infrared", "gruneisen_parameter": 1.2, "slope_cm-1_per_GPa": 2.5, "kinetic_energy_and_motion": "Ba 49%, Bi 44%"}, {"frequency_cm-1": 91, "symmetry": "E1u", "allowed_in": "infrared", "gruneisen_parameter": 1.7, "slope_cm-1_per_GPa": 3.4, "kinetic_energy_and_motion": "Ba 63%, Bi 36%"}, {"frequency_cm-1": 97, "symmetry": "B1g", "allowed_in": "neither Raman nor infrared", "gruneisen_parameter": 0.8, "slope_cm-1_per_GPa": 1.8, "kinetic_energy_and_motion": "Ba 44%, Bi 42%"}, {"frequency_cm-1": 104, "symmetry": "A2u", "allowed_in": "infrared", "gruneisen_parameter": 1.7, "slope_cm-1_per_GPa": 4.0, "kinetic_energy_and_motion": "Ba 91%"}, {"frequency_cm-1": 115, "symmetry": "B2u", "allowed_in": "neither Raman nor infrared", "gruneisen_parameter": 1.4, "slope_cm-1_per_GPa": 3.6, "kinetic_energy_and_motion": "Ba 76%, Bi 24%"}, {"frequency_cm-1": 140, "symmetry": "A2u", "allowed_in": "infrared", "gruneisen_parameter": 0.6, "slope_cm-1_per_GPa": 1.9, "kinetic_energy_and_motion": "Mn 65%, Ba 26%; shifts Mn₂O groups"}, {"frequency_cm-1": 142, "symmetry": "B1g", "allowed_in": "neither Raman nor infrared", "gruneisen_parameter": 0.6, "slope_cm-1_per_GPa": 2.0, "kinetic_energy_and_motion": "Mn 63%, Ba 31%; shifts Mn₂O groups"}, {"frequency_cm-1": 168, "symmetry": "E1g", "allowed_in": "Raman", "gruneisen_parameter": 1.5, "slope_cm-1_per_GPa": 5.7, "kinetic_energy_and_motion": "Mn 86%; turns Mn₂O groups"}, {"frequency_cm-1": 168, "symmetry": "E2u", "allowed_in": "neither Raman nor infrared", "gruneisen_parameter": 1.5, "slope_cm-1_per_GPa": 5.7, "kinetic_energy_and_motion": "Mn 86%; turns Mn₂O groups"}, {"frequency_cm-1": 170, "symmetry": "E2g", "allowed_in": "Raman", "gruneisen_parameter": 1.52, "slope_cm-1_per_GPa": 5.8, "kinetic_energy_and_motion": "Mn 81%; shifts Mn₂O groups"}, {"frequency_cm-1": 170, "symmetry": "E1u", "allowed_in": "infrared", "gruneisen_parameter": 1.52, "slope_cm-1_per_GPa": 5.8, "kinetic_energy_and_motion": "Mn 81%; shifts Mn₂O groups"}, {"frequency_cm-1": 234, "symmetry": "A1g", "allowed_in": "Raman", "gruneisen_parameter": 0.47, "slope_cm-1_per_GPa": 2.5, "kinetic_energy_and_motion": "Mn 99%; stretches Mn–O symmetrically"}, {"frequency_cm-1": 235, "symmetry": "B2u", "allowed_in": "neither Raman nor infrared", "gruneisen_parameter": 0.47, "slope_cm-1_per_GPa": 2.5, "kinetic_energy_and_motion": "Mn 99%; stretches Mn–O symmetrically"}, {"frequency_cm-1": 242, "symmetry": "E1u", "allowed_in": "infrared", "gruneisen_parameter": 1.24, "slope_cm-1_per_GPa": 6.8, "kinetic_energy_and_motion": "O 96%; bends Mn₂O groups"}, {"frequency_cm-1": 242, "symmetry": "E2g", "allowed_in": "Raman", "gruneisen_parameter": 1.24, "slope_cm-1_per_GPa": 6.8, "kinetic_energy_and_motion": "O 96%; bends Mn₂O groups"}, {"frequency_cm-1": 582, "symmetry": "A2u", "allowed_in": "infrared", "gruneisen_parameter": 0.45, "slope_cm-1_per_GPa": 5.9, "kinetic_energy_and_motion": "O 90%; stretches Mn–O antisymmetrically"}, {"frequency_cm-1": 620, "symmetry": "B1g", "allowed_in": "neither Raman nor infrared", "gruneisen_parameter": 0.41, "slope_cm-1_per_GPa": 5.8, "kinetic_energy_and_motion": "O 90%; stretches Mn–O antisymmetrically"}], "bulk_modulus_GPa": 44, "percent_change_of_axes_for_1_percent_of_volume": {"a": 0.28, "c": 0.43}}, "ground_state": {"method": "r²SCAN+rVV10", "program": "dft", "energy_above_hull_meV_per_atom": 0, "magnetic_order": "antiferromagnetic"}, "notes_on_the_results": {"notes": ["Those differ slightly, which adds to the error of any difference between the runs, and can by itself fail a check.", "A separate calculation of its harmonic spectrum, by frozen waves, found no imaginary mode at its own wavevectors.", "The remaining notes are on the crystal's structure and ground state.", "In its magnetic order, a distortion strains the crystal by up to 0.4% and shifts atoms by up to 0.02 Å, which is averaged out in the structure that is given.", "The ground state's band edges weren't searched for again with spin–orbit coupling, so its gap with that may be too wide."]}, "run_times": {"this_property": ["r²SCAN+rVV10 relaxation in a fixed cell, 6 runs (28 atoms, 48 k-points, spin-polarised): from 29 s (1 step) to 84 s (4 steps) on 16 vCPUs (AMD EPYC), summing to 5.7 min.", "r²SCAN+rVV10 finite-difference Γ-point phonons with their ground state (28 atoms, 30 k-points, spin-polarised): 15 min on 16 vCPUs (Intel Xeon).", "r²SCAN+rVV10 finite-difference Γ-point phonons with their ground state, 3 runs (28 atoms, 120 k-points, spin-polarised): 2.6 to 3.4 h each on 16 vCPUs (Intel Xeon), summing to 8.7 h.", "Together these used 145 vCPU-hours."]}}